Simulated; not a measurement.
{"formula": "CuAs2", "space_group": "P2_1/c", "property": "orbital make-up of the electronic states", "method": {"name": "r²SCAN, with Löwdin's projections of the states", "program": "our DFT code", "known_error": "In our tests on 61 crystals, our DFT code and VASP agreed within 0.05 eV on a centre and 1 point on a share nine times in ten, but another choice of orbitals often changes a share by 10 to 60% of itself, and typically moves a centre by 0.1 eV, or by 0.3 for an early metal's d and 0.7 for a metal's p."}, "notes": ["Our DFT code projects the states on free atoms' orbitals, made orthogonal by Löwdin's method, and our own script averages over energy, so counts and shares are approximate.", "A shell's centre is the mean energy of the middle 80% of its filled states, over all its element's atoms, and its marks are the means around their 10% and 90% points. Its count includes its share of the bonds, so a formally empty shell has one too.", "Energies are from the valence-band top, and states are counted down to −12 eV, or −17 for As 4s and As 4p. A shell may have gaps between its marks, so its centre is a mean and needn't be a level. Weight in a distant band can pull a mark far out, and the centre too.", "The shares of the highest filled and the lowest empty state are means over any states that are degenerate with them. Those within 0.3 eV can differ, since a flatter band nearby can outweigh that state.", "The rest of the states lies in shells that aren't named, such as most elements' outer s, or in no orbital, as between the atoms. Most metals' empty p shells aren't projected on, so their neighbours' counts and shares take in part of that weight."], "structure": {"cell": {"a": 6.069, "b": 5.156, "c": 8.036, "beta": 112.06}, "sites": [["Cu", "4e", 0.1483, 0.0146, 0.431], ["As", "4e", 0.2237, 0.7162, 0.6983], ["As", "4e", 0.4013, 0.1325, 0.077]], "relaxed_in": "r²SCAN", "starting_structure": "a calculated one from the Alexandria database"}, "values": {"filled_shells": {"Cu 3d": {"electrons_per_atom": 9.8, "centre_eV": -2.65, "lower_mark_eV": -3.9, "upper_mark_eV": -1.5}, "As 4s": {"electrons_per_atom": 1.7, "centre_eV": -11.28, "lower_mark_eV": -14.3, "upper_mark_eV": -5.1}, "As 4p": {"electrons_per_atom": 3.5, "centre_eV": -3.85, "lower_mark_eV": -8.4, "upper_mark_eV": -1.0}}, "shares_within_0.3_eV_of_the_valence_band_top_percent": {"As 4p": 60, "Cu 3d": 28, "As 4s": 5, "the rest": 6}, "shares_within_0.3_eV_of_the_conduction_band_bottom_percent": {"As 4p": 60, "As 4s": 19, "Cu 3d": 8, "the rest": 13}, "shares_of_the_highest_filled_state_percent": {"As 4p": 59, "Cu 3d": 26, "As 4s": 8, "the rest": 8}, "shares_of_the_lowest_empty_state_percent": {"As 4p": 53, "As 4s": 25, "Cu 3d": 8, "the rest": 14}}, "ground_state": {"method": "r²SCAN", "program": "our DFT code", "energy_above_hull_meV_per_atom": 4, "magnetic_order": "none"}, "notes_on_the_results": {"notes": ["The remaining notes are on the crystal's structure and ground state.", "At its size, the gap in r²SCAN is typically 20 to 40% too narrow, by our tests, and can be under half the real one."]}, "run_times": {"this_property": ["Our DFT code, r²SCAN single point with density of states (12 atoms, 120 k-points, 880-point k-mesh for the density of states): 34 s on 16 vCPUs (AMD EPYC)."]}}